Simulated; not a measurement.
{"formula": "Cm3Os2O10", "space_group": "P-1", "property": "band gap", "method": {"name": "HSE06, without phonons or spin–orbit coupling", "program": "dft", "known_error": "We have no test on such magnets, and in our tests on four magnetic dioxides of actinides HSE06 missed the measured gap by 0.3 eV on average."}, "notes": ["Whether the gap is direct is judged in the zone of the magnetic cell, which is twice as large as the crystal's primitive cell and folds its bands.", "HSE06 with spin–orbit coupling isn't set up here for magnets.", "Spin–orbit coupling, which is left out, may change this gap.", "The remaining notes are on the crystal's structure and ground state.", "Nearly all the compounds of Cm from which the hull is built are copies of like elements' compounds, so a missing competing phase is likelier than usual.", "Without a U, r²SCAN can turn an insulating oxide or halide with moments into a metal.", "r²SCAN can choose the wrong magnetic order in a metal."], "caution": "Some of these results are doubtful; see the notes after them.", "structure": {"cell": {"a": 5.436, "b": 5.445, "c": 7.077, "alpha": 72.06, "beta": 71.62, "gamma": 89.27}, "sites": [["Cm", "1a", 0, 0, 0], ["Cm", "2i", 0.2557, 0.7469, 0.518], ["Os", "2i", 0.3666, 0.3696, 0.1717], ["O", "2i", 0.0818, 0.5708, 0.1871], ["O", "2i", 0.1122, 0.0686, 0.2817], ["O", "2i", 0.31, 0.3462, 0.4639], ["O", "2i", 0.3771, 0.8664, 0.7763], ["O", "2i", 0.3897, 0.3213, 0.9021]], "relaxed_in": "r²SCAN", "starting_structure": "a guess, made by putting other elements into another crystal's structure, with its cell estimated from like compounds, by learned potentials and a fit to DFT's volumes"}, "values": {"band_gap_eV": 0.92, "gap_type": "direct", "least_direct_gap_eV": 0.92, "band_gap_with_spin_orbit_eV": null}, "ground_state": {"method": "r²SCAN", "program": "dft", "energy_above_hull_meV_per_atom": 0, "band_gap_eV": 0.0, "band_gap_with_spin_orbit_eV": 0.0, "magnetic_order": "antiferromagnetic"}, "notes_on_the_results": {"notes": ["HSE06's state is the lower of two that were found with the d or f orbitals filled differently, by 13 meV per atom.", "HSE06 can hold up moments and open a false gap in a compound of a 4d or 5d metal that is really a metal, as many ruthenates and molybdates are.", "The structure was relaxed as a metal's, since r²SCAN leaves it no gap.", "The remaining notes are on the crystal's structure and ground state.", "The crystal's relaxation began in space group C2/m with 15 atoms in the primitive cell, and didn't keep that symmetry.", "Spin–orbit coupling takes the ground state's density of states at the Fermi level from 0.06 to 0.11 per eV per atom."]}, "run_times": {"this_property": ["HSE06 single point with band energies, 3 runs (30 atoms, 50 k-points, spin-polarised): from 29 min to 33 min (both of those: bands at 9 k-points) on 32 vCPUs (Intel Xeon), summing to 93 min.", "PBEsol+U single point, 4 runs (30 atoms, 9 k-points, spin-polarised): 30 to 66 s each on 4 vCPUs (Intel Xeon), summing to 2.9 min.", "PBEsol+U search for the lowest filling of the orbitals (30 atoms, 9 k-points, spin-polarised, light settings): 8.8 min on 4 vCPUs (Intel Xeon).", "Together these used 50 vCPU-hours."]}}